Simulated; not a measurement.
{"formula": "Ba2EuSbO6", "space_group": "Fm-3m", "property": "orbital make-up of the electronic states", "method": {"name": "r²SCAN, with Löwdin's projections of the states", "program": "our DFT code", "known_error": "In our tests on 61 crystals, our DFT code and VASP agreed within 0.05 eV on a centre and 1 point on a share nine times in ten, but another choice of orbitals often changes a share by 10 to 60% of itself, and typically moves a centre by 0.1 eV, or by 0.3 for an early metal's d and 0.7 for a metal's p."}, "notes": ["Our DFT code projects the states on free atoms' orbitals, made orthogonal by Löwdin's method, and our own script averages over energy, so counts and shares are approximate.", "A shell's centre is the mean energy of the middle 80% of its filled states, over all its element's atoms, and its marks are the means around their 10% and 90% points. Its count includes its share of the bonds, so a formally empty shell has one too.", "What a shell has below the lowest energy that is counted, as in the 2s bands of N, O and F, is left out, so its count can be short.", "Energies are from the valence-band top, and states are counted down to −12 eV, or −17 for Ba 5p and Sb 5s. A shell may have gaps between its marks, so its centre is a mean and needn't be a level. Weight in a distant band can pull a mark far out, and the centre too.", "The shares of the highest filled and the lowest empty state are means over any states that are degenerate with them. Those within 0.3 eV can differ, since a flatter band nearby can outweigh that state.", "The rest of the states lies in shells that aren't named, such as most elements' outer s, or in no orbital, as between the atoms. Most metals' empty p shells aren't projected on, so their neighbours' counts and shares take in part of that weight.", "The empty d shell of Ba is projected on for the shares, and not for the counts.", "The d shells of Ba and Eu are wide enough to take in part of the neighbours' states, so their weight in the filled states can be too high.", "These states are calculated without spin–orbit coupling, which would split Ba 5p, Eu 4f and Sb 5p.", "The remaining notes are on the crystal's structure and ground state.", "r²SCAN puts Eu's filled 4f levels too high, which narrows the gap of a compound of divalent Eu or closes it, and its volume can be 5% too small. It also binds trivalent Eu too weakly, by about 0.6 eV for each Eu atom beyond its usual error, in our test against measurement.", "Beside the open 4f shell of trivalent Ce, Eu or Yb, the gap in r²SCAN usually opens at the 4f levels, and was 4 to 8 times too narrow in our tests on five oxides.", "r²SCAN can choose the wrong magnetic order, or give one to a crystal that really has none."], "caution": "The crystal's structure or ground state is in some doubt; see the notes after the results.", "values": {"filled_shells": {"Ba 5p": {"electrons_per_atom": 5.9, "centre_eV": -11.43, "lower_mark_eV": -11.6, "upper_mark_eV": -11.0}, "Eu 5d": {"electrons_per_atom": 1.5, "centre_eV": -3.09, "lower_mark_eV": -8.2, "upper_mark_eV": -1.8}, "Eu 4f": {"electrons_per_atom": 6.2, "centre_eV": -0.96, "lower_mark_eV": -2.1, "upper_mark_eV": -0.2}, "Sb 5s": {"electrons_per_atom": 0.7, "centre_eV": -7.73, "lower_mark_eV": -9.0, "upper_mark_eV": -7.5}, "Sb 5p": {"electrons_per_atom": 1.1, "centre_eV": -4.56, "lower_mark_eV": -4.9, "upper_mark_eV": -3.9}, "O 2p": {"electrons_per_atom": 5.1, "centre_eV": -2.27, "lower_mark_eV": -4.9, "upper_mark_eV": -1.0}}, "shares_within_0.3_eV_of_the_valence_band_top_percent": {"Eu 4f": 72, "O 2p": 25, "Ba 5d": 1, "the rest": 2}, "shares_within_0.3_eV_of_the_conduction_band_bottom_percent": {"Eu 4f": 88, "O 2p": 9, "the rest": 2}, "shares_of_the_highest_filled_state_percent": {"Eu 4f": 60, "O 2p": 38, "the rest": 2}, "shares_of_the_lowest_empty_state_percent": {"Eu 4f": 96, "O 2p": 2, "Sb 5s": 1, "the rest": 2}, "other_spins_edge_below_the_valence_band_top_eV": 0.65, "other_spins_edge_above_the_conduction_band_bottom_eV": 3.7, "top_and_bottom_have_opposite_spins": false}, "structure": {"cell": {"a": 8.514}, "sites": [["Ba", "8c", 0.25, 0.25, 0.25], ["Eu", "4a", 0, 0, 0], ["Sb", "4b", 0.5, 0.5, 0.5], ["O", "24e", 0.2663, 0, 0]], "relaxed_in": "r²SCAN", "starting_structure": "a measured one from the Crystallography Open Database"}, "ground_state": {"method": "r²SCAN", "program": "our DFT code", "energy_above_hull_meV_per_atom": 0, "magnetic_order": "ferromagnetic", "kind_of_order_is_decided_in_this_method": false}, "notes_on_the_results": {"notes": ["The highest energy at which Ba 5p holds most of the states is −11.26 eV, and the next band begins 3.15 eV above that.", "The remaining notes are on the crystal's structure and ground state.", "Its Eu has a moment of about 6 μB, which marks it as trivalent, or nearly so. The real trivalent ion has no moment in its ground state, since its orbital moment, which is left out here, cancels its spin. r²SCAN also puts its one empty majority-spin 4f level at or just above the Fermi level, which closes any real gap or makes it far too narrow.", "The magnetic order is undecided, since the lowest states are too close to rank with confidence.", "The gap depends on the order: in r²SCAN and on the same k-points, another state, with opposed spins and no net moment, has a gap that is 0.15 eV wider.", "A distortion to a lower symmetry strains the crystal by up to 0.3%, which is averaged out in the structure that is given."]}, "run_times": {"this_property": ["Our DFT code, r²SCAN single point with density of states, 2 runs (10 atoms, 6×6×6 k-mesh, 11×11×11 k-mesh for the density of states, spin-polarised): 25 s each on 16 vCPUs (AMD EPYC).", "Of these, the runs added for the analysis of the shells (methods run: r²SCAN) used 6.7 vCPU-minutes.", "Of these, the runs added for the analysis of the band edges (methods run: r²SCAN) used 6.7 vCPU-minutes.", "A calculation may also rest on runs that weren't added for it."]}}